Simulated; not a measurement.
{"material": "amorphous SiO₂/largely crystalline HfO₂ with an oxide layer of 50% Ga and 50% Ta", "family": "dipole layers between amorphous silica and largely crystalline hafnia", "design": {"dopant": "Ta", "codopant": "Ga", "share": 50}, "added_cations_1e14_per_cm2": {"Ga": 3.63, "Ta": 3.63}, "method": "Learned potentials made this structure. NEP89 quenched the two films, and PET-MAD relaxed them, and then, with every mass set to 25 u, melted the middle of the stack at 5000 K, held it at 3200 K for 4.5 ps, cooled it to 1400 K in 9 ps and then to 100 K, and relaxed it. r²SCAN at 500 eV (PAW, Γ point, dipole correction) then relaxed it for up to 12 steps, towards 0.12 eV/Å. Atoms tagged 0 stayed where the potentials put them, and those tagged 2 moved as one body. The undoped stacks' and crystalline oxides' values were calculated beforehand in the DFT code, with the same PAW files. A threshold shift is the vacuum step of a blank, which is the same stack with a layer of HfO₂, less this stack's.", "check_against_measurements": "This method missed its check: for six elements, differences between mean shifts were 0.32 V off, where 0.25 was allowed and predicting no change gives 0.44. That supports a large change's direction, and not its size. The other quantities are unchecked. No measured shift was compared for Ga.", "limits": "There is no silicon channel, gate metal or fixed charge, and the layer was put at the interface by hand. The potentials have no explicit long-range electrostatics. PET-MAD's energies favour large dipoles more than r²SCAN's do, so it probably exaggerates differences between layers. The slab's free faces can set its gap. The melt's height is fixed by an assumed volume for each oxide, which the added thickness mostly repeats.", "note": "This is one small glass. Its step scatters from glass to glass by 0.6 to 1.2 V, depending on the layer, so only the mean of many is a prediction. A state's shares are as the DFT code divides it among the atoms, and another division would give other shares.", "zero_of_the_shifts": "The blank only adds HfO₂ to HfO₂, which should shift nothing, yet its vacuum step lies 0.26 ± 0.05 V from that of the stack with no layer, for an unknown cause. So the zero of these shifts is unsure by about that much, and those from the blank were mostly more negative than the measured ones.", "threshold_shift_of_all_cells_V": {"mean": 0.022, "standard_error": 0.058, "cells": 127, "mean_from_the_stack_with_no_layer": 0.29}, "r2SCAN": {"vacuum_step_hafnia_less_silica_eV": -2.458, "slab_gap_eV": 3.678, "highest_filled_state_shares": {"O": 0.96, "Si": 0.04, "Hf": 0.0, "Ga": 0.0, "Ta": 0.0}, "lowest_empty_state_shares": {"O": 0.38, "Si": 0.0, "Hf": 0.13, "Ga": 0.0, "Ta": 0.48}, "threshold_shift_V": 1.355, "largest_force_left_eV_per_angstrom": 0.09, "dopants": {"Ga": {"effective_coordination_number": 3.88, "oxygen_bond_angstrom": 1.841, "share_of_its_oxygens_on_Si": 0.4, "share_of_its_oxygens_on_Hf": 0.27}, "Ta": {"effective_coordination_number": 5.36, "oxygen_bond_angstrom": 1.967, "share_of_its_oxygens_on_Si": 0.19, "share_of_its_oxygens_on_Hf": 0.52}}, "Si_O_Si_bridges": 43, "oxygens_on_one_Si": 10, "O_O_bonds": 0}, "structure_from_the_learned_potentials": {"cell_angstrom": [10.5, 10.5, 29.0], "elements": "O Si O Si O O Si Si O Si O Si O O O O Si O O O O Si Si O O O Si O O O O O Si O O O O Si O O O O Si O O Si Si Si O O O Si O O Si O O O O O O Si Si O O O O O Si Si Si Si O O O O O Hf O Hf O Hf O O O O Hf O O O Hf O O O Hf Hf O O O O O Hf O O O Hf O O O O O Hf Hf Hf Hf Hf Hf O O Hf O O O O Hf Hf O Hf O O Hf O Hf O O O O Hf Hf Hf O O O O Ga Ta Ga O O O O O O Ga Ga O O O Ta Ta O O O O O O Ta O", "tags": "110001111000001110101000011001101010100010010100000011001001111111111100121211121111221212211211111221221222122112122122212212122222111122121211111111111111111111111111", "positions_angstrom": [[2.647, 0.753, 13.308], [6.8, 2.205, 11.103], [5.775, 4.204, 5.432], [0.482, 7.724, 6.075], [7.397, 4.171, 7.442], [2.781, 3.828, 9.9], [5.136, 0.151, 10.081], [2.321, 9.851, 14.033], [6.654, 3.533, 12.034], [7.151, 4.893, 5.995], [1.87, 5.605, 8.31], [2.647, 4.184, 8.321], [4.549, 8.046, 6.333], [10.038, 4.964, 7.306], [7.011, 2.584, 9.536], [6.946, 5.272, 10.211], [6.374, 6.655, 9.669], [0.224, 9.252, 5.53], [7.666, 7.661, 9.555], [6.677, 8.81, 7.446], [5.414, 1.324, 11.155], [1.114, 0.074, 5.983], [10.056, 5.0, 5.675], [2.691, 8.866, 8.236], [0.391, 0.531, 7.351], [10.246, 7.231, 12.013], [2.508, 4.44, 11.395], [0.072, 7.45, 7.65], [1.223, 1.496, 5.202], [10.093, 5.917, 9.757], [0.817, 1.817, 11.724], [8.544, 4.627, 5.171], [2.982, 9.941, 9.411], [0.797, 4.043, 5.195], [2.85, 3.264, 12.462], [3.434, 2.932, 5.486], [6.602, 10.127, 9.61], [5.918, 7.465, 6.964], [4.088, 4.281, 7.585], [10.306, 6.548, 5.193], [4.751, 7.789, 13.363], [8.363, 1.619, 7.536], [0.286, 5.98, 8.331], [0.954, 4.823, 11.655], [2.669, 10.062, 6.036], [7.31, 4.982, 11.769], [9.507, 0.617, 8.159], [7.537, 9.067, 8.791], [5.611, 6.534, 8.256], [2.092, 7.518, 6.023], [8.942, 9.605, 8.263], [4.738, 3.371, 6.389], [7.965, 1.281, 11.714], [9.864, 1.133, 9.651], [7.131, 2.637, 7.926], [1.788, 3.089, 7.448], [8.909, 4.935, 11.929], [5.706, 2.26, 7.159], [6.842, 6.506, 6.027], [6.764, 6.201, 12.71], [4.068, 0.587, 8.881], [0.336, 0.578, 10.815], [5.99, 7.581, 12.282], [5.411, 7.287, 10.8], [3.336, 5.796, 11.664], [1.604, 10.41, 10.043], [4.053, 9.514, 10.614], [10.199, 9.95, 11.785], [1.817, 2.12, 12.962], [10.18, 5.751, 11.363], [1.808, 2.898, 5.811], [3.081, 8.616, 6.671], [9.389, 4.171, 16.409], [2.024, 8.943, 23.825], [9.01, 0.188, 20.12], [5.524, 8.941, 23.821], [6.77, 0.634, 14.398], [0.178, 6.599, 19.726], [9.059, 7.917, 20.173], [3.775, 2.544, 23.387], [9.172, 2.604, 19.449], [3.812, 1.519, 19.689], [5.557, 2.677, 20.005], [0.359, 10.251, 18.269], [3.777, 4.013, 21.996], [7.277, 4.012, 22.006], [5.491, 4.131, 18.598], [2.033, 6.5, 23.77], [1.897, 7.877, 19.671], [0.274, 4.016, 22.009], [7.274, 2.539, 23.392], [10.178, 7.304, 14.593], [9.044, 1.388, 15.964], [9.024, 6.499, 23.777], [3.769, 6.848, 19.722], [0.354, 1.384, 19.584], [0.797, 9.85, 14.61], [5.438, 5.406, 20.164], [2.133, 5.359, 20.132], [2.028, 3.692, 23.817], [7.278, 1.287, 21.806], [5.579, 9.347, 18.395], [3.783, 6.542, 21.811], [0.267, 1.29, 21.811], [2.007, 2.673, 19.945], [5.527, 5.131, 22.294], [0.272, 9.262, 22.012], [7.277, 6.54, 21.815], [0.928, 2.435, 17.769], [3.773, 9.262, 22.005], [9.022, 3.691, 23.825], [8.75, 4.263, 18.268], [0.031, 2.688, 15.962], [3.776, 7.793, 23.398], [2.237, 9.374, 18.34], [0.274, 7.795, 23.405], [9.024, 5.132, 22.301], [2.114, 0.118, 20.101], [5.526, 1.248, 23.757], [7.275, 7.792, 23.401], [3.773, 1.287, 21.806], [8.896, 5.385, 20.124], [7.277, 9.259, 22.007], [5.526, 6.498, 23.771], [9.006, 9.23, 18.606], [0.273, 2.544, 23.395], [7.091, 2.978, 18.074], [5.526, 10.375, 22.288], [0.277, 6.542, 21.82], [9.022, 8.943, 23.829], [2.023, 10.379, 22.294], [5.522, 3.69, 23.818], [7.25, 6.819, 19.767], [3.919, 8.174, 18.118], [3.812, 0.18, 18.153], [10.027, 7.426, 17.993], [2.023, 1.252, 23.762], [9.023, 10.379, 22.295], [7.326, 1.549, 19.586], [2.028, 5.132, 22.295], [0.296, 4.885, 18.582], [9.021, 1.249, 23.768], [1.74, 7.84, 16.744], [5.626, 0.161, 20.028], [3.04, 7.037, 12.907], [10.319, 8.684, 13.282], [10.39, 7.883, 16.247], [0.992, 2.597, 14.267], [3.409, 9.482, 15.135], [7.093, 5.487, 18.2], [3.676, 5.49, 18.145], [3.795, 3.001, 18.2], [6.827, 8.919, 12.276], [4.898, 8.451, 15.178], [7.531, 10.473, 12.837], [4.589, 6.778, 15.918], [6.086, 9.332, 16.253], [2.012, 8.602, 12.933], [2.077, 4.075, 18.513], [2.819, 6.308, 16.21], [8.734, 9.621, 14.035], [7.404, 0.239, 17.956], [9.065, 9.17, 16.502], [2.407, 6.242, 14.442], [7.271, 8.223, 18.344], [5.484, 7.944, 20.01], [7.815, 10.47, 15.784], [1.988, 4.577, 16.58]]}, "structure_after_r2SCAN": {"cell_angstrom": [10.5, 10.5, 29.0], "elements": "O Si O Si O O Si Si O Si O Si O O O O Si O O O O Si Si O O O Si O O O O O Si O O O O Si O O O O Si O O Si Si Si O O O Si O O Si O O O O O O Si Si O O O O O Si Si Si Si O O O O O Hf O Hf O Hf O O O O Hf O O O Hf O O O Hf Hf O O O O O Hf O O O Hf O O O O O Hf Hf Hf Hf Hf Hf O O Hf O O O O Hf Hf O Hf O O Hf O Hf O O O O Hf Hf Hf O O O O Ga Ta Ga O O O O O O Ga Ga O O O Ta Ta O O O O O O Ta O", "tags": "110001111000001110101000011001101010100010010100000011001001111111111100121211121111221212211211111221221222122112122122212212122222111122121211111111111111111111111111", "positions_angstrom": [[2.813, 0.541, 13.205], [6.828, 2.131, 11.114], [5.775, 4.204, 5.432], [0.482, 7.724, 6.075], [7.397, 4.171, 7.442], [2.792, 3.757, 9.876], [5.139, 0.119, 10.103], [2.481, 9.666, 13.989], [6.694, 3.483, 12.018], [7.151, 4.893, 5.995], [1.87, 5.605, 8.31], [2.647, 4.184, 8.321], [4.549, 8.046, 6.333], [10.038, 4.964, 7.306], [7.03, 2.53, 9.545], [7.01, 5.237, 10.176], [6.411, 6.623, 9.654], [0.224, 9.252, 5.53], [7.685, 7.648, 9.535], [6.677, 8.81, 7.446], [5.428, 1.283, 11.183], [1.114, 0.074, 5.983], [10.056, 5.0, 5.675], [2.691, 8.866, 8.236], [0.391, 0.531, 7.351], [10.282, 7.111, 12.023], [2.58, 4.304, 11.392], [0.072, 7.45, 7.65], [1.223, 1.496, 5.202], [10.134, 5.862, 9.77], [0.846, 1.678, 11.782], [8.544, 4.627, 5.171], [2.998, 9.905, 9.429], [0.797, 4.043, 5.195], [2.922, 3.095, 12.422], [3.434, 2.932, 5.486], [6.609, 10.106, 9.634], [5.918, 7.465, 6.964], [4.088, 4.281, 7.585], [10.306, 6.548, 5.193], [4.854, 7.585, 13.394], [8.363, 1.619, 7.536], [0.286, 5.98, 8.331], [1.049, 4.759, 11.684], [2.669, 10.062, 6.036], [7.392, 4.903, 11.719], [9.507, 0.617, 8.159], [7.537, 9.067, 8.791], [5.611, 6.534, 8.256], [2.092, 7.518, 6.023], [8.942, 9.605, 8.263], [4.738, 3.371, 6.389], [7.977, 1.21, 11.776], [9.872, 1.068, 9.681], [7.131, 2.637, 7.926], [1.788, 3.089, 7.448], [8.989, 4.782, 11.88], [5.706, 2.26, 7.159], [6.842, 6.506, 6.027], [6.916, 6.137, 12.676], [4.062, 0.579, 8.925], [0.338, 0.472, 10.836], [6.084, 7.49, 12.289], [5.469, 7.224, 10.821], [3.476, 5.611, 11.676], [1.612, 10.32, 10.078], [4.08, 9.452, 10.61], [10.22, 9.831, 11.819], [1.95, 1.913, 12.942], [10.251, 5.637, 11.358], [1.808, 2.898, 5.811], [3.081, 8.616, 6.671], [9.615, 3.79, 16.483], [2.261, 8.499, 23.875], [9.232, -0.249, 20.175], [5.761, 8.497, 23.871], [6.977, 0.443, 14.543], [0.4, 6.184, 19.771], [9.294, 7.493, 20.209], [4.012, 2.099, 23.437], [9.409, 2.175, 19.526], [4.031, 1.097, 19.741], [5.779, 2.242, 20.062], [0.586, 9.833, 18.321], [4.014, 3.569, 22.046], [7.513, 3.568, 22.055], [5.726, 3.695, 18.652], [2.27, 6.056, 23.819], [2.117, 7.428, 19.717], [0.511, 3.572, 22.058], [7.51, 2.095, 23.442], [10.411, 7.109, 14.574], [9.284, 1.016, 16.093], [9.26, 6.055, 23.826], [4.003, 6.406, 19.763], [0.583, 0.968, 19.626], [0.955, 9.727, 14.559], [5.673, 4.963, 20.217], [2.408, 4.906, 20.174], [2.265, 3.247, 23.867], [7.515, 0.842, 21.855], [5.8, 8.921, 18.447], [4.019, 6.097, 21.861], [0.503, 0.846, 21.86], [2.225, 2.238, 19.99], [5.764, 4.686, 22.343], [0.509, 8.817, 22.061], [7.514, 6.095, 21.864], [1.157, 2.032, 17.804], [4.01, 8.817, 22.054], [9.259, 3.246, 23.875], [8.984, 3.834, 18.336], [0.257, 2.324, 16.005], [4.012, 7.348, 23.448], [2.452, 8.951, 18.41], [0.511, 7.35, 23.454], [9.261, 4.687, 22.351], [2.342, -0.321, 20.163], [5.762, 0.803, 23.807], [7.511, 7.347, 23.451], [4.01, 0.842, 21.855], [9.123, 4.957, 20.183], [7.513, 8.814, 22.057], [5.762, 6.053, 23.82], [9.221, 8.816, 18.64], [0.509, 2.099, 23.445], [7.333, 2.545, 18.154], [5.762, 9.931, 22.338], [0.513, 6.098, 21.869], [9.259, 8.498, 23.879], [2.26, 9.934, 22.344], [5.758, 3.245, 23.868], [7.48, 6.393, 19.811], [4.132, 7.76, 18.188], [4.024, -0.238, 18.219], [10.238, 6.996, 18.019], [2.259, 0.807, 23.812], [9.259, 9.934, 22.345], [7.557, 1.118, 19.654], [2.264, 4.688, 22.345], [0.526, 4.462, 18.671], [9.257, 0.804, 23.818], [1.945, 7.473, 16.767], [5.861, -0.276, 20.085], [3.164, 6.819, 12.935], [10.445, 8.531, 13.297], [10.574, 7.49, 16.281], [1.216, 2.322, 14.32], [3.553, 9.29, 15.118], [7.33, 5.057, 18.262], [3.936, 5.08, 18.167], [4.021, 2.58, 18.267], [6.851, 8.865, 12.342], [5.02, 8.219, 15.199], [7.656, 10.368, 12.901], [4.765, 6.523, 15.932], [6.256, 9.006, 16.299], [2.142, 8.381, 12.94], [2.318, 3.662, 18.542], [3.03, 5.956, 16.216], [8.839, 9.382, 14.081], [7.628, -0.172, 18.023], [9.263, 8.793, 16.538], [2.575, 5.956, 14.464], [7.493, 7.802, 18.385], [5.717, 7.504, 20.055], [8.009, 10.146, 15.859], [2.208, 4.217, 16.632]]}, "run_times": ["melt and quench of 2 cells with the learned potential PET-MAD, 64 runs (168 atoms): 1,980 to 5,431 s each on 4 vCPUs (AMD EPYC, Intel Xeon).", "r²SCAN relaxation, 128 runs (168 atoms): 87 to 1,129 s each on 16 vCPUs (AMD EPYC, Intel Xeon).", "HSE06 single point, 4 runs (168 atoms): 411 to 964 s each on 16 vCPUs (AMD EPYC, Intel Xeon)."]}